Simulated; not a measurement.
{"formula": "Ti3Co", "space_group": "Cmcm", "property": "electric field gradients and quadrupole couplings", "method": {"name": "r²SCAN", "program": "dft", "known_error": "In our tests on 74 crystals, none a known magnet or with a U, 83 quadrupole couplings lay typically 10% from the measured ones, but small ones can be far off, and in four salts with nearly degenerate d orbitals Fe's Mössbauer splittings were mostly 1.6 to 3 times too large."}, "notes": ["The gradients are for atoms at rest. Vzz is the tensor's principal value of largest size. A coupling is the size of eQVzz/h, for the isotope's tabulated quadrupole moment Q (Stone, IAEA, INDC(NDS)-0833, 2021). A site's number counts its element's sites in the structure's order.", "The gradients are those of the magnetic state, whose order, uneven filling of the orbitals or slight distortion can give a site a gradient or an asymmetry that the structure's symmetry forbids. Where it makes a site's atoms differ, the largest is given. An NQR line leaves out the hyperfine field of that order, which would split it.", "The remaining notes are on the crystal's structure and ground state.", "r²SCAN puts the magnetic metals Cr, Fe and Co too low in energy beside many of their compounds, so one that has been made can seem unstable, most of all where that element is among its competing phases.", "r²SCAN can give a metal moments that are too large, or that the real one lacks, and can choose the wrong order."], "caution": "Some of these results are doubtful; see the notes after them.", "structure": {"cell": {"a": 2.901, "b": 9.992, "c": 8.476}, "sites": [["Ti", "4c", 0, 0.0745, 0.25], ["Ti", "8f", 0, 0.3693, 0.0522], ["Co", "4c", 0, 0.7718, 0.25]], "relaxed_in": "r²SCAN", "starting_structure": "a calculated one from the Alexandria database"}, "values": {"sites": {"Ti1": {"Vzz_1e21_V_per_m2": -0.85, "asymmetry": 0.93, "isotope": "49Ti", "quadrupole_coupling_size_MHz": 5.11, "highest_NQR_line_MHz": 0.992}, "Ti2": {"Vzz_1e21_V_per_m2": -1.92, "asymmetry": 0.37, "isotope": "49Ti", "quadrupole_coupling_size_MHz": 11.4, "highest_NQR_line_MHz": 2.42}, "Co": {"Vzz_1e21_V_per_m2": 6.12, "asymmetry": 0.07, "Vzz_axis": "along a", "isotope": "59Co", "quadrupole_coupling_size_MHz": 62.2, "highest_NQR_line_MHz": 13.3}}}, "ground_state": {"method": "r²SCAN", "program": "dft", "energy_above_hull_meV_per_atom": 66, "magnetic_order": "antiferromagnetic", "kind_of_order_is_decided_in_this_method": false}, "notes_on_the_results": {"notes": ["By Löwdin's projections, Co's d orbitals hold 7.90 electrons, and dxy + dx²−y² − (dxz + dyz)/2 − dz² is +0.02, with z along the axis of Vzz. These counts move charge from anions to cations, so they compare only between sites with like neighbours, and to about 0.03 electron. A positive imbalance makes Vzz more positive, but uneven p orbitals, which aren't counted, often outweigh it.", "At Ti1 and Ti2, a coarser mesh of k-points may change the gradient by up to a quarter, or by 0.04 × 10²¹ V/m² where it is small.", "Where the asymmetry is near 1, Vzz's sign and axis say little.", "The remaining notes are on the crystal's structure and ground state.", "The magnetic order is undecided, since the lowest states are too close to rank with confidence."]}, "run_times": {"this_property": ["r²SCAN single point with electric field gradients, 2 runs (16 atoms, spin-polarised): 2.0 min (390 k-points) and 3.0 min (780 k-points) on 16 vCPUs (AMD EPYC).", "r²SCAN single point (16 atoms, 400 k-points, spin-polarised): 1.9 min on 16 vCPUs (AMD EPYC).", "Together these used 1.9 vCPU-hours."]}}